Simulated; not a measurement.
{"formula": "BaMn2As2", "space_group": "I4/mmm", "property": "a U for most anions' p and metals' d shells, and the gap", "method": {"name": "ACBN0, starting from the crystal as relaxed in r²SCAN", "program": "Octopus 16.4; Quantum ESPRESSO 7.5", "run_in": "PBEsol+U by ACBN0", "as_run": ["Octopus calculated a U, less its J, for each shell below, from its own orbitals and occupations by ACBN0, self-consistently in PBEsol, starting from the ground state's magnetic order, without spin–orbit coupling and with no atom moved."], "by_quantity": ["band gap: PBEsol with ACBN0's U's"], "in_general": "ACBN0 gives most anions' p shells and most metals' filled or filling d shells a U, from their Hartree–Fock energy, self-consistently in PBEsol without spin–orbit coupling. Its orbitals aren't orthogonalised, which can change gaps by 1 eV. A magnet starts from its ground state's order, and its orbitals' states aren't searched. On 67 crystals, four magnetic, our tests missed measured gaps by 0.5 eV on average, and by up to 2.4. Octopus calculates the U's and the bands, and Quantum ESPRESSO checks the gap with the same U's. Our own scripts read the gaps from them."}, "notes": ["Octopus calculated a U, less its J, for each shell below, from its own orbitals and occupations by ACBN0, self-consistently in PBEsol, starting from the ground state's magnetic order, without spin–orbit coupling and with no atom moved.", "Hubbard U: Mn 3d 9.57 and As 4p 2.54 eV. No other shell gets one. A state counts towards a U by its share on that shell, so the U is smaller, often by half, where the shell's band mixes with another.", "The band edges were sought on the k-mesh, and at the ground state's own edges and nearest valleys."], "structure": {"cell": {"a": 4.162, "c": 13.491}, "sites": [["Ba", "2a", 0, 0, 0], ["Mn", "4d", 0, 0.5, 0.25], ["As", "4e", 0, 0, 0.3593]], "relaxed_in": "r²SCAN", "starting_structure": "a calculated one from the Materials Project"}, "values": {"band_gap_by_ACBN0_in_eV": 0.81, "mean_U_of_the_most_electronegative_anion's_p_shell_by_ACBN0_in_eV": 2.5}, "notes_on_the_results": {"notes": ["Band gap: those U's give 0.81 eV (Quantum ESPRESSO, which checks it, gives 0.84 eV). In plain PBEsol, on the same structure, the gap is 0.14 eV.", "Moments in those shells, with the ground state's in atomic spheres after them: Mn 3d 4.65 (3.94) μB."]}, "run_times": {"this_calculation": ["Octopus, PBEsol ACBN0 self-consistent DFT+U ground state with a second run without U (5 atoms, 32 k-points, 36×44×26 real-space grid, spin-polarised): 13 min on 16 vCPUs (AMD EPYC)."]}}